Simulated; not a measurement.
{"formula": "Sr2RhIrGa4", "space_group": "Amm2", "property": "relaxed structure and formation energy", "method": {"name": "r²SCAN", "program": "dft", "known_error": "On alloys and other crystals with few anions or none in our tests, it missed measured formation enthalpies by 0.05 eV per atom and volumes by 1.5% on average. Its competing phases and elements may have used any of our builds. Put on one zero, their energies agreed within 0.13 meV per atom in nine of ten, but about one magnetic run in fifty ended in another state."}, "notes": ["A learned potential took the relaxation's first steps, and DFT finished it. No distortion of lower symmetry was looked for, except any that an order of spins or orbitals brings, so the crystal may be unstable against one.", "The values with spin–orbit coupling rest on a further run, with no atom moved. All the others leave it out.", "The hull is built from a list of measured and predicted phases of these elements, in the same method. Most of those were relaxed by a learned potential and then loosely by DFT, which in a few left the potential's cell as it was.", "In our tests the cohesive energies of 22 transition metals missed by 0.4 eV per atom on average, and a compound carries its elements' errors in proportion.", "The states at the Fermi level are averaged over about 0.1 eV.", "A label such as Sr1 counts that element's sites, in the structure's order.", "The formation energy is relative to fcc Sr (ferromagnetic in r²SCAN, unlike the real metal; the moments lower that metal by about 8 meV per Sr atom), fcc Rh, fcc Ir and α-Ga.", "Our list of phases has no other structure of this formula, so none was compared."], "values": {"formation_energy_eV_per_atom": -0.633, "energy_above_hull_meV_per_atom": 44, "cohesive_energy_eV_per_atom": 4.07, "band_gap_eV": 0.0, "states_at_fermi_level_per_eV_per_atom": 0.47, "unenhanced_sommerfeld_coefficient_mJ_per_K2_per_mol_of_atoms": 1.12, "density_g_per_cm3": 7.28, "volume_Å3_per_atom": 21.37, "magnetic_order": "none", "formation_energy_with_spin_orbit_eV_per_atom": -0.628, "band_gap_with_spin_orbit_eV": 0.0, "states_at_fermi_level_with_spin_orbit_per_eV_per_atom": 0.48, "dimensions_of_bonding": 3, "is_polar": true, "nearest_neighbours_Å": {"Rh–Ga": 2.55, "Ir–Ga": 2.56, "Sr–Rh": 3.03, "Sr–Ir": 3.05}, "neighbours": {"Sr1": "3 Rh (1 at 3.03 and 2 at 3.33 Å), 10 Ga (4 at 3.35, 2 at 3.36 and 4 at 3.59 Å) and 2 Sr at 3.84 Å", "Sr2": "3 Ir (1 at 3.05 and 2 at 3.31 Å), 10 Ga (6 at 3.35 and 4 at 3.61 Å) and 2 Sr at 3.84 Å", "Rh": "6 Ga at 2.55 Å and 3 Sr (1 at 3.03 and 2 at 3.33 Å)", "Ir": "6 Ga at 2.56 Å and 3 Sr (1 at 3.05 and 2 at 3.31 Å)", "Ga1": "2 Rh at 2.55 Å, 1 Ir at 2.56 Å, 3 Ga (1 at 2.79 and 2 at 2.82 Å) and 5 Sr (2 at 3.35, 1 at 3.36 and 2 at 3.59 Å)", "Ga2": "1 Rh at 2.55 Å, 2 Ir at 2.56 Å, 3 Ga (1 at 2.81 and 2 at 2.82 Å) and 5 Sr (3 at 3.35 and 2 at 3.61 Å)"}, "lowest_mixture_of_other_formulas": [{"formula": "SrGa2", "space_group": "P6/mmm", "share_of_atoms": 0.375, "formation_energy_eV_per_atom": -0.602, "structure_is_from": "the Materials Project"}, {"formula": "SrIr2Ga2", "space_group": "Fddd", "share_of_atoms": 0.312, "formation_energy_eV_per_atom": -0.674, "structure_is_by_analogy": true}, {"formula": "SrRh2Ga2", "space_group": "Fddd", "share_of_atoms": 0.312, "formation_energy_eV_per_atom": -0.768, "structure_is_from": "the Materials Project"}], "energy_above_that_mixture_meV_per_atom": 44}, "structure": {"cell": {"a": 7.284, "b": 4.17, "c": 11.255}, "sites": [["Sr", "2a", 0, 0, 0], ["Sr", "2b", 0.5, 0, 0.1082], ["Rh", "2a", 0, 0, 0.2694], ["Ir", "2b", 0.5, 0, 0.8368], ["Ga", "4c", 0.1915, 0, 0.7281], ["Ga", "4c", 0.3072, 0, 0.3786]], "relaxed_in": "r²SCAN", "before_relaxation": {"source": "a calculated one from the Open Quantum Materials Database", "space_group": "Amm2", "cell": {"a": 7.325, "b": 4.201, "c": 11.217}, "sites": [["Sr", "2a", 0, 0, 0], ["Sr", "2b", 0.5, 0, 0.1136], ["Rh", "2a", 0, 0, 0.2723], ["Ir", "2b", 0.5, 0, 0.8396], ["Ga", "4c", 0.1923, 0, 0.7255], ["Ga", "4c", 0.3068, 0, 0.3873]]}}, "notes_on_the_results": {"notes": ["No moments survive from a start with parallel spins."]}, "run_times": {"relaxation_and_ground_state": ["The learned potential PET-MAD, first guess at the structure, which DFT may not use (8 atoms): 14 s on 4 vCPUs (AMD EPYC).", "r²SCAN single point, 4 runs (8 atoms): from 15 s (240 k-points, light settings) to 28 s (240 k-points, spin-polarised, light settings) on 4 vCPUs (AMD EPYC), summing to 85 s.", "r²SCAN relaxation (8 atoms, 240 k-points, 5 steps): 12 s on 16 vCPUs (AMD EPYC).", "r²SCAN single point with band energies (8 atoms, 300 k-points, bands at 244 k-points): 20 s on 16 vCPUs (AMD EPYC).", "r²SCAN single point with density of states (8 atoms, 108 k-points, 864-point k-mesh for the density of states): 36 s on 4 vCPUs (AMD EPYC).", "r²SCAN+SOC single point with density of states (8 atoms, 108 k-points, 864-point k-mesh for the density of states): 34 s on 16 vCPUs (AMD EPYC).", "Together these used 27 vCPU-minutes."]}}